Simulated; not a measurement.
{"formula": "Sr12Pd5In", "space_group": "Immm", "property": "electric field gradients and quadrupole couplings", "method": {"name": "r²SCAN", "program": "our DFT code", "known_error": "These runs use our DFT code's usual PAW data, as the ground state did."}, "notes": ["The gradients are for atoms at rest. Vzz is the tensor's principal value of largest size. A coupling is the size of eQVzz/h, for the isotope's tabulated quadrupole moment Q (Stone, IAEA, INDC(NDS)-0833, 2021). A site's number counts its element's sites in the structure's order.", "Spin–orbit coupling is left out, which can move the gradients at and beside In. In our tests it moved some heavy elements' by next to nothing, and Bi's in Bi₂Se₃ by over half.", "The gradients are those of the magnetic state, whose order, uneven filling of the orbitals or slight distortion can give a site a gradient or an asymmetry that the structure's symmetry forbids. Where it makes a site's atoms differ, the largest is given. An NQR line leaves out the hyperfine field of that order, which would split it.", "The remaining notes are on the crystal's structure and ground state.", "r²SCAN can give a metal moments that are too large, or that the real one lacks, and can choose the wrong order."], "caution": "Some of these results are doubtful; see the notes after them.", "structure": {"cell": {"a": 10.151, "b": 10.814, "c": 11.466}, "sites": [["Sr", "8l", 0, 0.1832, 0.231], ["Sr", "8m", 0.3198, 0, 0.3398], ["Sr", "8n", 0.2871, 0.1729, 0], ["Pd", "2a", 0, 0, 0], ["Pd", "4g", 0, 0.3193, 0], ["Pd", "4j", 0.5, 0, 0.1222], ["In", "2c", 0.5, 0.5, 0]], "relaxed_in": "r²SCAN", "starting_structure": "a calculated one from the Alexandria database"}, "values": {"sites": {"Sr1": {"Vzz_1e21_V_per_m2": -4.47, "asymmetry": 0.86, "isotope": "87Sr", "quadrupole_coupling_size_MHz": 33.0, "highest_NQR_line_MHz": 5.15}, "Sr2": {"Vzz_1e21_V_per_m2": -2.69, "asymmetry": 0.33, "isotope": "87Sr", "quadrupole_coupling_size_MHz": 19.9, "highest_NQR_line_MHz": 3.28}, "Sr3": {"Vzz_1e21_V_per_m2": -4.82, "asymmetry": 0.11, "isotope": "87Sr", "quadrupole_coupling_size_MHz": 35.5, "highest_NQR_line_MHz": 5.92}, "Pd1": {"Vzz_1e21_V_per_m2": -4.07, "asymmetry": 0.83, "isotope": "105Pd", "quadrupole_coupling_size_MHz": 65.0, "highest_NQR_line_MHz": 17.7}, "Pd2": {"Vzz_1e21_V_per_m2": -6.12, "asymmetry": 0.78, "isotope": "105Pd", "quadrupole_coupling_size_MHz": 97.6, "highest_NQR_line_MHz": 26.8}, "Pd3": {"Vzz_1e21_V_per_m2": 4.33, "asymmetry": 0.84, "isotope": "105Pd", "quadrupole_coupling_size_MHz": 69.0, "highest_NQR_line_MHz": 18.8}, "In": {"Vzz_1e21_V_per_m2": -4.98, "asymmetry": 0.82, "Vzz_axis": "along c", "isotope": "115In", "quadrupole_coupling_size_MHz": 92.9, "highest_NQR_line_MHz": 14.6}}}, "ground_state": {"method": "r²SCAN", "program": "our DFT code", "energy_above_hull_meV_per_atom": 57, "magnetic_order": "ferromagnetic"}, "notes_on_the_results": {"notes": ["The gradient at Pd1, Pd2 and Pd3 is what is left of large parts that cancel. In our repeats of gradients over 0.3 × 10²¹ V/m² that passed our other checks, our DFT code's and VASP's sizes differed by over a quarter at 3 of 36 sites of Pd.", "At Sr1, Sr2, Sr3, Pd1, Pd2 and Pd3, a coarser mesh of k-points may change the gradient by up to a quarter, or by 0.04 × 10²¹ V/m² where it is small.", "Where the asymmetry is near 1, Vzz's sign and axis say little."]}, "run_times": {"this_property": ["Our DFT code, r²SCAN single point with electric field gradients (18 atoms, 288 k-points, spin-polarised): 7.9 min on 16 vCPUs (Intel Xeon).", "Our DFT code, r²SCAN single point with electric field gradients on a coarser k-mesh as a check (18 atoms, 192 k-points, spin-polarised): 2.9 min on 16 vCPUs (Intel Xeon).", "Together these used 2.9 vCPU-hours."]}}